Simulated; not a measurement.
{"material": "amorphous Sr₀.₇Sc₀.₃O₁.₁₅ on 4H-SiC", "family": "amorphous insulators on GaN and silicon carbide", "design": {"channel": "4H-SiC", "host": "Sr", "guest": "Sc", "share": 0.3, "nitrogen": 0}, "what": "one cell of amorphous Sr₀.₇Sc₀.₃O₁.₁₅", "formula": "Sc14Sr33O54", "method": "Quenched from the melt with the learned potential PET-MAD, which also gave the vibrations, and relaxed with its cell in r²SCAN (our DFT code). The gap with vibrations is from one snapshot, so its difference from the gap at rest is noisy. A gap is at Γ. It passes over one filled level for every 20 anions, and up to as many empty ones that are spread over fewer than ten atoms. Our DFT code is version 0.2.0, and VASP is version 6.6.1, in our patched build r10. PET-MAD gives forces in two ways, as the gradient of its energy and by a quicker direct prediction, which needn't agree with it. This cell was quenched with the gradient, and the glasses in the method's own check against measurements with the direct forces. The optical permittivity is from r²SCAN in VASP.", "check_against_measurements": {"summary": "Barriers for holes were compared with 18 photoemission values from three groups, mostly of simple oxides on GaN. A change of insulator within one group's values was 0.63 eV off, against 1.03 eV for predicting no change, but among the metal oxides alone it was hardly better than predicting no change. Barriers for electrons failed the same check (1.6 eV off, no better than no change), and oxynitrides, the interface's own dipole and the other properties are unchecked.", "properties": {"barrier for holes": {"bar": "missed, with an error in a change of 0.63 eV, where 0.5 was allowed and predicting no change gives 1.03", "least_change_taken_as_resolved": "0.65 eV"}}, "failed": {"barrier for electrons": "an error in a change of 1.63 eV, against a bar of 0.50 and 1.60 for predicting no change"}}, "known_limit": "Against 12 measured cases on GaN and SiC, ten of this method's conduction edges were within about 0.8 eV, as often high as low. MgO's was about 3 eV too low, and that of an oxide of Al and Ti 1.5 eV too high. So a change in the barrier for electrons between insulators was no better than predicting none.", "caveats": ["By our own rule, a cell is partly crystallised if its cations' strongest Bragg peak is over half a perfect crystal's. Glassy ones have 0.15 to 0.4 of it, and some lie between.", "The hybrid's gaps of these glasses can miss those of real films by about 2 eV either way. Silica's is 9.9 eV against a measured 8.9 (Afanas'ev and Stesmans, 2000), and MgO's barriers on GaN are 2.3 eV for holes and 0.1 for electrons, against a measured 1.2 and 2.8 (Supardan and colleagues, 2019)."], "quench_ps": 13.8, "partly_crystallised": false, "density_g_cm3": 4.122, "optical_permittivity_zz": 3.388, "gap_ev": {"r2scan": 3.33, "hse06": 4.251, "dielectric_dependent_pbe0": 5.36, "dielectric_dependent_pbe0_with_vibrations": 5.23}, "cations": {"Sc": {"anions_around": 4.643, "median_bond_angstrom": 2.026}, "Sr": {"anions_around": 5.455, "median_bond_angstrom": 2.534}}, "largest_force_left_ev_angstrom": 0.057, "structure_from_learned_potential": {"lattice_angstrom": [[12.194, 0.0, 0.0], [0.0, 12.194, 0.0], [0.0, 0.0, 12.194]], "sites_fractional": [["Sc", 0.4712, 0.566, 0.4293], ["Sc", 0.1808, 0.2603, 0.568], ["O", 0.8761, 0.0542, 0.388], ["Sr", 0.6949, 0.9642, 0.8332], ["Sr", 0.4205, 0.3096, 0.4501], ["O", 0.2558, 0.9418, 0.5525], ["O", 0.6114, 0.0719, 0.1288], ["Sr", 0.7917, 0.5384, 0.4085], ["O", 0.7786, 0.1314, 0.5926], ["O", 0.1796, 0.4765, 0.1747], ["Sc", 0.3811, 0.0439, 0.5096], ["O", 0.3963, 0.2096, 0.8648], ["O", 0.9699, 0.6062, 0.9843], ["Sr", 0.3885, 0.8102, 0.6707], ["Sr", 0.6196, 0.5609, 0.6862], ["Sc", 0.93, 0.0111, 0.9548], ["Sr", 0.9206, 0.2456, 0.3753], ["Sr", 0.9233, 0.9017, 0.2652], ["O", 0.5582, 0.4491, 0.5041], ["O", 0.9936, 0.6311, 0.6256], ["Sc", 0.4724, 0.5188, 0.9608], ["O", 0.5516, 0.1542, 0.4914], ["O", 0.6168, 0.8591, 0.0051], ["O", 0.329, 0.9813, 0.8143], ["O", 0.7441, 0.2696, 0.2835], ["Sr", 0.9295, 0.1616, 0.736], ["O", 0.2296, 0.7505, 0.7815], ["O", 0.3297, 0.1781, 0.6152], ["Sc", 0.8582, 0.987, 0.536], ["O", 0.5259, 0.7518, 0.8034], ["Sr", 0.4685, 0.9295, 0.1939], ["Sr", 0.8419, 0.7524, 0.6791], ["O", 0.6452, 0.3276, 0.0178], ["Sr", 0.2942, 0.8084, 0.4027], ["Sr", 0.6194, 0.7989, 0.4655], ["O", 0.9883, 0.0063, 0.6306], ["O", 0.1845, 0.4747, 0.8371], ["Sr", 0.4812, 0.2144, 0.0628], ["O", 0.0816, 0.8238, 0.0327], ["Sr", 0.3858, 0.8275, 0.9314], ["Sr", 0.3682, 0.6099, 0.1827], ["O", 0.4821, 0.971, 0.6087], ["O", 0.3668, 0.6391, 0.9884], ["O", 0.4918, 0.4547, 0.8129], ["Sr", 0.1716, 0.642, 0.9373], ["Sr", 0.2375, 0.1104, 0.9502], ["O", 0.7519, 0.3953, 0.7363], ["O", 0.9252, 0.3643, 0.048], ["O", 0.9812, 0.5888, 0.3615], ["Sr", 0.9356, 0.4426, 0.6666], ["Sr", 0.7935, 0.4865, 0.9487], ["Sr", 0.6242, 0.4104, 0.2009], ["Sc", 0.6373, 0.7194, 0.9112], ["Sr", 0.9607, 0.528, 0.1696], ["O", 0.8139, 0.1057, 0.8954], ["O", 0.9405, 0.8426, 0.4673], ["Sr", 0.1659, 0.4941, 0.3857], ["O", 0.8684, 0.3837, 0.4972], ["O", 0.8806, 0.8729, 0.8749], ["Sc", 0.312, 0.3684, 0.1864], ["O", 0.4305, 0.4256, 0.0918], ["O", 0.0604, 0.0691, 0.8789], ["O", 0.1756, 0.6726, 0.4745], ["O", 0.4407, 0.7041, 0.5124], ["O", 0.2397, 0.2508, 0.0938], ["O", 0.5818, 0.1074, 0.7553], ["O", 0.3133, 0.7899, 0.2034], ["Sc", 0.7157, 0.9421, 0.1152], ["Sr", 0.1869, 0.5937, 0.6639], ["Sr", 0.1088, 0.3756, 0.9985], ["Sr", 0.0922, 0.0049, 0.4607], ["O", 0.5424, 0.6342, 0.3043], ["O", 0.6688, 0.8898, 0.2666], ["O", 0.7194, 0.9169, 0.6038], ["Sr", 0.6629, 0.1034, 0.3257], ["O", 0.7234, 0.6616, 0.5475], ["O", 0.7543, 0.6536, 0.8256], ["O", 0.4043, 0.2501, 0.2598], ["O", 0.7719, 0.5326, 0.2098], ["O", 0.3036, 0.9884, 0.0873], ["Sr", 0.1385, 0.9275, 0.7448], ["Sc", 0.4146, 0.0983, 0.7477], ["Sc", 0.9314, 0.7618, 0.992], ["Sr", 0.6175, 0.2896, 0.8316], ["O", 0.251, 0.4066, 0.5584], ["O", 0.8634, 0.0227, 0.1097], ["O", 0.833, 0.794, 0.1137], ["O", 0.0634, 0.2854, 0.6692], ["O", 0.3605, 0.477, 0.3386], ["O", 0.125, 0.9441, 0.2721], ["Sc", 0.1933, 0.8789, 0.1425], ["Sc", 0.0151, 0.6956, 0.4764], ["O", 0.1411, 0.2025, 0.4182], ["Sc", 0.6263, 0.0608, 0.605], ["Sr", 0.3245, 0.3679, 0.7589], ["Sr", 0.7008, 0.3108, 0.5518], ["Sr", 0.6771, 0.6926, 0.1768], ["Sr", 0.7974, 0.2176, 0.0825], ["Sr", 0.2505, 0.12, 0.2535], ["O", 0.3862, 0.9958, 0.3559], ["O", 0.6105, 0.5931, 0.0113]]}, "structure_after_r2scan": {"lattice_angstrom": [[11.679, 0.257, -0.179], [0.257, 12.427, -0.066], [-0.179, -0.066, 12.179]], "sites_fractional": [["Sc", 0.4728, 0.5741, 0.4388], ["Sc", 0.1765, 0.2483, 0.5734], ["O", 0.8692, 0.0568, 0.396], ["Sr", 0.6904, 0.9422, 0.814], ["Sr", 0.428, 0.3168, 0.4581], ["O", 0.2759, 0.9356, 0.5377], ["O", 0.598, 0.0676, 0.1234], ["Sr", 0.808, 0.5413, 0.4376], ["O", 0.7776, 0.1385, 0.6121], ["O", 0.1717, 0.4817, 0.187], ["Sc", 0.3936, 0.042, 0.4929], ["O", 0.3924, 0.2155, 0.866], ["O", 0.9795, 0.5909, 0.9906], ["Sr", 0.3967, 0.8252, 0.6644], ["Sr", 0.5927, 0.5878, 0.6928], ["Sc", 0.9287, 0.9778, 0.9577], ["Sr", 0.9287, 0.2394, 0.3661], ["Sr", 0.9089, 0.8992, 0.2815], ["O", 0.5829, 0.4523, 0.4873], ["O", 0.0082, 0.6262, 0.6078], ["Sc", 0.4859, 0.5025, 0.966], ["O", 0.5477, 0.1513, 0.4862], ["O", 0.5685, 0.8456, 0.03], ["O", 0.3236, 0.984, 0.8126], ["O", 0.7486, 0.2556, 0.2681], ["Sr", 0.9301, 0.1718, 0.7623], ["O", 0.2381, 0.7568, 0.7776], ["O", 0.3324, 0.1708, 0.6055], ["Sc", 0.8714, 0.0031, 0.5508], ["O", 0.5498, 0.7666, 0.807], ["Sr", 0.4484, 0.9351, 0.1709], ["Sr", 0.8492, 0.7482, 0.6724], ["O", 0.6399, 0.3259, 0.0113], ["Sr", 0.2985, 0.8166, 0.3703], ["Sr", 0.6336, 0.8169, 0.4586], ["O", 0.0129, 0.0419, 0.6299], ["O", 0.1625, 0.4928, 0.817], ["Sr", 0.4739, 0.2209, 0.0619], ["O", 0.0463, 0.8319, 0.0153], ["Sr", 0.3827, 0.8156, 0.9286], ["Sr", 0.3425, 0.6124, 0.1792], ["O", 0.5123, 0.9433, 0.5576], ["O", 0.3692, 0.6207, 0.9803], ["O", 0.5007, 0.4462, 0.8114], ["Sr", 0.17, 0.6504, 0.9241], ["Sr", 0.2219, 0.1298, 0.9452], ["O", 0.8001, 0.3642, 0.7591], ["O", 0.9197, 0.3621, 0.0629], ["O", 0.9769, 0.6155, 0.3556], ["Sr", 0.994, 0.442, 0.6886], ["Sr", 0.7949, 0.4702, 0.9364], ["Sr", 0.6324, 0.403, 0.2081], ["Sc", 0.6504, 0.7215, 0.9364], ["Sr", 0.9437, 0.535, 0.1773], ["O", 0.7986, 0.0811, 0.9012], ["O", 0.9518, 0.8548, 0.4883], ["Sr", 0.1592, 0.4958, 0.393], ["O", 0.9097, 0.376, 0.5049], ["O", 0.8948, 0.8624, 0.8395], ["Sc", 0.315, 0.3753, 0.1973], ["O", 0.435, 0.4314, 0.1056], ["O", 0.0486, 0.0579, 0.8952], ["O", 0.1959, 0.6793, 0.4563], ["O", 0.4264, 0.6429, 0.5792], ["O", 0.2425, 0.2682, 0.0904], ["O", 0.5678, 0.0923, 0.7465], ["O", 0.2972, 0.7951, 0.1517], ["Sc", 0.7022, 0.9353, 0.1059], ["Sr", 0.228, 0.6081, 0.6475], ["Sr", 0.1023, 0.4024, 0.0051], ["Sr", 0.1037, 0.0039, 0.4587], ["O", 0.4905, 0.6966, 0.331], ["O", 0.6877, 0.8854, 0.262], ["O", 0.7394, 0.9227, 0.6115], ["Sr", 0.6557, 0.1031, 0.3182], ["O", 0.7095, 0.6674, 0.5544], ["O", 0.7825, 0.6617, 0.8464], ["O", 0.4055, 0.2539, 0.2691], ["O", 0.7513, 0.5456, 0.2484], ["O", 0.2699, 0.0104, 0.0883], ["Sr", 0.1245, 0.9267, 0.7558], ["Sc", 0.3987, 0.1051, 0.7511], ["Sc", 0.9081, 0.7353, 0.9529], ["Sr", 0.6247, 0.271, 0.8269], ["O", 0.2368, 0.3956, 0.5613], ["O", 0.8596, 0.0004, 0.1136], ["O", 0.7828, 0.7803, 0.0495], ["O", 0.1088, 0.2689, 0.7189], ["O", 0.3651, 0.4824, 0.3449], ["O", 0.118, 0.9254, 0.274], ["Sc", 0.1651, 0.8925, 0.1232], ["Sc", 0.031, 0.709, 0.4731], ["O", 0.1373, 0.194, 0.4179], ["Sc", 0.6293, 0.0615, 0.5996], ["Sr", 0.3074, 0.37, 0.7628], ["Sr", 0.7329, 0.3211, 0.5688], ["Sr", 0.6461, 0.6964, 0.1911], ["Sr", 0.8009, 0.2024, 0.0759], ["Sr", 0.2431, 0.133, 0.2482], ["O", 0.3786, 0.0029, 0.3383], ["O", 0.6221, 0.5854, 0.0131]]}, "run_times": ["r²SCAN and HSE06 on the channel's crystal in our DFT code (8 atoms): 8 s on 16 vCPUs (Intel Xeon).", "melt and quench of the insulator on the channel with PET-MAD, 10 runs (279 atoms): 1,372 to 1,769 s each on 16 vCPUs (AMD EPYC).", "r²SCAN relaxation of the stack in our DFT code, 10 runs (375 atoms): 233 to 799 s each on 16 vCPUs (Intel Xeon).", "melt, quench and vibrations of the glass with PET-MAD, on its energy's gradient, 6 runs (101 atoms): 3,146 to 3,506 s each on 4 vCPUs (AMD EPYC).", "r²SCAN relaxation of the glass in our DFT code, 6 runs (101 atoms): 205 to 567 s each on 16 vCPUs (AMD EPYC, Intel Xeon).", "levels of the glass in our DFT code, once with HSE06 and twice with dielectric-dependent PBE0, 6 runs (101 atoms): 300 to 724 s each on 16 vCPUs (AMD EPYC, Intel Xeon)."]}